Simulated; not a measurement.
{"reaction": "SnF4(thf) → SnF4 + THF", "what": "Loss of thf from tetrafluoro(tetrahydrofuran)tin as a neutral molecule, in the gas", "ligands": {"thf": "tetrahydrofuran"}, "about": "Each species is calculated as one uncharged molecule in vacuum, in its lowest form found, whatever its form in a real solid, liquid or vapour. Molecules are chosen to fill series, and some have never been made.", "series": ["Loss of thf from MF4(thf) as a neutral molecule, in the gas", "Loss of L from SnF4L as a neutral molecule, in the gas"], "method": {"program": "The DFT code, in Gaussian basis sets, with all electrons and scalar relativity (X2C).", "structures": "Shapes, conformers and spins were searched with the learned potential OrbMol-v2. The lowest few of each spin were then relaxed in PBE0-D3(BJ), which also gave the harmonic vibrations. That used x2c-TZVPPall on C and H, and the energies' basis on other atoms.", "energies": "Single points on those structures, each with a search for lower electronic states, in x2c-TZVPPall (quadruple zeta from K on) with added diffuse functions, and with no counterpoise correction. Open shells are unrestricted, and so is a singlet where that lowers it. Each species has the spin that is lowest in ωB97M-V, which is the main method. ωB97M(2) is a double hybrid.", "CCSD(T)": "On restricted Hartree–Fock orbitals, in x2c-TZVPPall, plus MP2's change on going to x2c-QZVPPall with added diffuse functions. Hf to Hg instead have cc-pwCVTZ-PP and cc-pwCVQZ-PP, with core potentials. The valence is correlated, with any shells just under it, and the rest is frozen. It isn't extrapolated to a complete basis.", "thermal_terms": "An ideal gas at 1 bar, of rigid rotors with PBE0-D3(BJ)'s unscaled harmonic vibrations. The entropy of modes under about 100 cm⁻¹ is damped by Grimme's formula. Only one conformer counts, so entropies and free energies of floppy molecules are rough. All the methods share these terms, and the spin–orbit shift.", "charges_and_bond_orders": "Intrinsic charges and spin populations come from the DFT code's own form of intrinsic atomic orbitals, and bond orders are Wiberg–Mayer indices in similar orbitals.", "spin_orbit_coupling": "Its shift is that of self-consistent two-component PBE0, in a triple-zeta basis with spin–orbit core potentials on heavy atoms. A light degenerate radical has its first-order lowering instead, and a free F, Cl or Br atom has its hydride's shift plus that lowering (an atom's from the DFT code's built-in PBE atom)."}, "check_against_measurements": "This reaction counts as unchecked, as the check had too few cases like it. On 25 measured binding enthalpies of neutral ligands (mostly CO on transition metals, and amines and ethers on group 13), ωB97M-V is off by a mean of 13 kJ/mol (12%), and misses the marks that were set beforehand.", "check_of_the_search": "Of 139 random reactions that were searched again, with 2.5 times the effort and other random starts, 0 of 263 species and 2 of 32 saddles came out over 4 kJ/mol lower. The largest fall in a barrier was 41 kJ/mol (13%). The reaction enthalpies moved by a mean of 0.1 kJ/mol (0.04%). That leaves out 1 whose repeat hadn't ended.", "products_less_reactants": {"enthalpy_at_298_K_kJ_per_mol": {"ωB97M-V": 101.7, "PBE0-D3(BJ)": 92.6, "r²SCAN-D4": 103.6, "ωB97M(2)": 101.2, "CCSD(T)": 102.5}, "agreement": "The 5 values agree on its sign. They span 11 kJ/mol, or 11% of ωB97M-V's.", "its_parts_kJ_per_mol": {"ωB97M-V electronic energy": 109.2, "spin–orbit shift": -0.1, "PBE0-D3(BJ) zero-point energy": -6.9, "heating to 298 K": -0.5}, "PBE0-D3(BJ)_entropy_at_298_K_J_per_mol_K": 153, "ωB97M-V_Gibbs_energy_at_1_bar_kJ_per_mol": {"298 K": 56, "500 K": 23, "700 K": -9}, "D3(BJ)_dispersion's_part_of_PBE0's_value_kJ_per_mol": 13.7}, "the_broken_bond_in_PBE0-D3(BJ)": {"ligand": "thf", "distances_Å": {"Sn–O": 2.203}, "bond_order": 0.32, "relaxed_force_constant_N_per_m": 99, "ligand's_intrinsic_charge_e": 0.21, "ligand's_Bader_charge_e": 0.12, "electronic_energy_to_part_the_unrelaxed_fragments_kJ_per_mol": 142, "their_relaxation_afterwards_kJ_per_mol": {"the rest": -37, "the ligand": -5}}, "ceilings_on_the_rate": {"method": "A rough ceiling, as no path was searched: the equilibrium constant, times the rate at which the two products would rejoin if every collision of hard spheres 5 Å across did so, and at most kT/h. A barrier to rejoining, a change of spin or the need to line up makes the real rate lower, perhaps by powers of ten. It's the forward rate alone, in the high-pressure limit, so a small molecule at a reactor's pressure can be far slower, and a surface far faster. The rates aren't checked against measurements, and an error of 10 kJ/mol changes one 8-fold at 300 °C. The methods share their entropies, whose error can be tenfold too, and isn't in the spread.", "200 °C": {"log10_of_the_rate_per_s": {"ωB97M-V": 6.7, "PBE0-D3(BJ)": 7.7, "r²SCAN-D4": 6.5, "ωB97M(2)": 6.7, "CCSD(T)": 6.6}, "spread_across_methods_in_powers_of_ten": 1.2, "in_ωB97M-V": {"set_by": "the products' parting", "ΔH_kJ_per_mol": 99, "log10_of_the_prefactor_of_exp(−ΔH/RT)_per_s": 17.6}}, "300 °C": {"log10_of_the_rate_per_s": {"ωB97M-V": 8.6, "PBE0-D3(BJ)": 9.4, "r²SCAN-D4": 8.4, "ωB97M(2)": 8.7, "CCSD(T)": 8.5}, "spread_across_methods_in_powers_of_ten": 1.0, "in_ωB97M-V": {"set_by": "the products' parting", "ΔH_kJ_per_mol": 97, "log10_of_the_prefactor_of_exp(−ΔH/RT)_per_s": 17.5}}, "400 °C": {"log10_of_the_rate_per_s": {"ωB97M-V": 10.0, "PBE0-D3(BJ)": 10.7, "r²SCAN-D4": 9.8, "ωB97M(2)": 10.0, "CCSD(T)": 9.9}, "spread_across_methods_in_powers_of_ten": 0.9, "in_ωB97M-V": {"set_by": "the products' parting", "ΔH_kJ_per_mol": 96, "log10_of_the_prefactor_of_exp(−ΔH/RT)_per_s": 17.4}}}, "species": [{"species": "SnF4(thf)", "name": "tetrafluoro(tetrahydrofuran)tin", "formula": "C4H8F4OSn", "spin": "singlet", "starts_relaxed": {"by the learned potential": 40, "by DFT, until clearly higher": 2}, "in_PBE0-D3(BJ)": {"bonds_to_the_centre": [{"ligand": "F", "count": 4, "distances_Å": {"Sn–F": 1.906}, "bond_order": 0.59, "relaxed_force_constant_N_per_m": 374, "ligand's_intrinsic_charge_e": -0.6}, {"ligand": "thf", "count": 1, "distances_Å": {"Sn–O": 2.203}, "bond_order": 0.32, "relaxed_force_constant_N_per_m": 99, "ligand's_intrinsic_charge_e": 0.21}], "angles_degrees": {"F–Sn–F": [97, 98, 99, 115, 116, 123], "F–Sn–O": [81, 83, 178]}, "centre's_charge_e": {"intrinsic": 2.16, "Bader": 2.75}, "dipole_moment_D": 7.43, "highest_filled_level_eV": -9.23, "orbital_gap_eV": 7.21, "zero_point_energy_kJ_per_mol": 335.4, "entropy_at_298_K_J_per_mol_K": 469, "strongest_harmonic_infrared_bands_[cm⁻¹,km/mol]": [[227, 98], [645, 189], [655, 95], [895, 98], [1064, 93]], "atoms_Å": "Sn 0.000 0.000 0.000; F -0.002 1.120 1.542; F 0.877 -1.677 0.187; F -1.783 -0.644 0.090; F -0.138 0.911 -1.663; C 4.237 1.170 0.592; C 3.512 2.491 0.367; C 2.348 2.088 -0.512; O 2.083 0.697 -0.170; C 3.089 0.204 0.754; H 4.886 1.180 1.467; H 4.839 0.904 -0.279; H 3.150 2.890 1.316; H 4.134 3.248 -0.108; H 1.443 2.665 -0.334; H 2.586 2.110 -1.575; H 2.673 0.233 1.764; H 3.301 -0.825 0.475"}}, {"species": "SnF4", "name": "tin tetrafluoride", "formula": "F4Sn", "spin": "singlet", "starts_relaxed": {"by the learned potential": 16, "by DFT, until clearly higher": 3}, "in_PBE0-D3(BJ)": {"bonds_to_the_centre": [{"ligand": "F", "count": 4, "distances_Å": {"Sn–F": 1.878}, "bond_order": 0.66, "relaxed_force_constant_N_per_m": 445, "ligand's_intrinsic_charge_e": -0.56}], "angles_degrees": {"F–Sn–F": [109, 110]}, "centre's_charge_e": {"intrinsic": 2.25, "Bader": 2.73}, "dipole_moment_D": 0.01, "highest_filled_level_eV": -12.44, "orbital_gap_eV": 8.8, "zero_point_energy_kJ_per_mol": 21.2, "entropy_at_298_K_J_per_mol_K": 325, "strongest_harmonic_infrared_bands_[cm⁻¹,km/mol]": [[183, 129], [686, 277]], "atoms_Å": "Sn 0.000 0.000 0.000; F -1.340 -0.125 -1.311; F -0.674 0.909 1.499; F 1.472 0.939 -0.695; F 0.541 -1.726 0.506"}}, {"species": "THF", "name": "tetrahydrofuran", "formula": "C4H8O", "smiles": "C1CCOC1", "spin": "singlet"}], "run_times": ["search over shapes, conformers and spins, with the learned potential OrbMol-v2, 3 runs (5 to 18 atoms): 16 to 147 s each on 4 vCPUs (AMD EPYC).", "PBE0-D3(BJ) relaxations and vibrations, in the DFT code (18 atoms): 336 s on 8 vCPUs (AMD EPYC).", "single points in four functionals, with PBE0's charges and bond orders, in the DFT code (18 atoms): 127 s on 8 vCPUs (AMD EPYC).", "PBE0-D3(BJ) relaxations and vibrations, in the DFT code, 2 runs (5 to 13 atoms): 22 to 173 s each on 4 vCPUs (AMD EPYC).", "single points in four functionals, with PBE0's charges and bond orders, in the DFT code, 2 runs (5 to 13 atoms): 46 to 57 s each on 4 vCPUs (AMD EPYC).", "PBE0 single points without and with spin–orbit coupling, in the DFT code (18 atoms): 17 s on 8 vCPUs (AMD EPYC).", "CCSD(T) in a triple-zeta basis, and MP2 in a quadruple-zeta one, in the DFT code (18 atoms): 505 s on 32 vCPUs (AMD EPYC).", "PBE0 single points without and with spin–orbit coupling, in the DFT code, 2 runs (5 to 13 atoms): 5 to 9 s each on 4 vCPUs (AMD EPYC).", "CCSD(T) in a triple-zeta basis, and MP2 in a quadruple-zeta one, in the DFT code (5 atoms): 23 s on 8 vCPUs (AMD EPYC).", "CCSD(T) in a triple-zeta basis, and MP2 in a quadruple-zeta one, in the DFT code (13 atoms): 18 s on 16 vCPUs (AMD EPYC).", "PBE0-D3(BJ) single points of the two unrelaxed fragments, in the DFT code (5 atoms): 13 s on 4 vCPUs (AMD EPYC)."]}